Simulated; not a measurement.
{"formula": "CaIn2SnBr6", "space_group": "R3", "property": "relaxed structure and formation energy", "method": {"name": "r²SCAN+rVV10", "program": "dft"}, "notes": ["A learned potential took the relaxation's first steps, and DFT finished it. No distortion of lower symmetry was looked for, except any that an order of spins or orbitals brings, so the crystal may be unstable against one.", "The values with spin–orbit coupling rest on a further run, with no atom moved. All the others leave it out.", "The hull is built from a list of measured and predicted phases of these elements, in the same method. Most of those were relaxed by a learned potential and then loosely by DFT, which in a few left the potential's cell as it was.", "A label such as In1 counts that element's sites, in the structure's order.", "Our list of phases has no other structure of this formula, so none was compared.", "The gap of a halide in r²SCAN+rVV10 is typically 25 to 35% too narrow, by our tests."], "structure": {"cell": {"a": 7.993, "c": 18.933}, "sites": [["Ca", "3a", 0, 0, 0], ["In", "3a", 0, 0, 0.2225], ["In", "3a", 0, 0, 0.7217], ["Sn", "3a", 0, 0, 0.4995], ["Br", "9b", 0.0137, 0.5991, 0.2609], ["Br", "9b", 0.0304, 0.4143, 0.7621]], "relaxed_in": "r²SCAN+rVV10", "before_relaxation": {"source": "a calculated one from the Alexandria database", "space_group": "R3", "cell": {"a": 7.989, "c": 20.208}, "sites": [["Ca", "3a", 0, 0, 0], ["In", "3a", 0, 0, 0.2106], ["In", "3a", 0, 0, 0.7076], ["Sn", "3a", 0, 0, 0.4992], ["Br", "9b", 0.0095, 0.5986, 0.2591], ["Br", "9b", 0.0197, 0.4103, 0.757]]}}, "values": {"formation_energy_eV_per_atom": -1.182, "energy_above_hull_meV_per_atom": 60, "cohesive_energy_eV_per_atom": 3.17, "band_gap_eV": 2.98, "gap_is_direct": true, "least_direct_gap_eV": 2.98, "density_g_per_cm3": 4.13, "volume_Å3_per_atom": 34.92, "magnetic_order": "none", "formation_energy_with_spin_orbit_eV_per_atom": -1.173, "band_gap_with_spin_orbit_eV": 2.93, "least_direct_gap_with_spin_orbit_eV": 2.93, "dimensions_of_bonding": 3, "is_polar": true, "nearest_neighbours_Å": {"Ca–Br": 2.86, "Sn–Br": 2.94, "In–Br": 3.29}, "neighbours": {"Ca": "6 Br (3 at 2.86 and 3 at 2.88 Å) [CaBr₆ octahedron, angles 85 to 99°]", "In1": "6 Br (3 at 3.29 and 3 at 3.34 Å)", "In2": "6 Br (3 at 3.29 and 3 at 3.36 Å)", "Sn": "6 Br (3 at 2.94 and 3 at 2.96 Å) [SnBr₆ octahedron, angles 85 to 101°]", "Br1": "1 Ca at 2.86 Å, 1 Sn at 2.94 Å and 2 In at 3.34 and 3.36 Å", "Br2": "1 Ca at 2.88 Å, 1 Sn at 2.96 Å and 2 In at 3.29 Å"}, "lowest_mixture_of_other_formulas": [{"formula": "CaInBr3", "space_group": "Cmcm", "share_of_atoms": 0.5, "formation_energy_eV_per_atom": -1.678, "structure_is_from": "the Materials Project"}, {"formula": "InBr3", "space_group": "C2/m", "share_of_atoms": 0.4, "formation_energy_eV_per_atom": -1.007, "structure_is_from": "the Materials Project"}, {"formula": "Sn", "share_of_atoms": 0.1}], "energy_above_that_mixture_meV_per_atom": 60}, "notes_on_the_results": {"notes": ["Through its 6 Br, Ca shares a face with 1 In, edges with 3 In, and corners with 3 In and 6 Sn. Through its 6 Br, In1 shares a face with 1 Ca, edges with 3 Sn, and corners with 3 Ca and 6 In (In–Br–In 113 to 117°). Through its 6 Br, In2 shares a face with 1 Sn, edges with 3 Ca, and corners with 6 In (In–Br–In 113 to 117°) and 3 Sn. Through its 6 Br, Sn shares a face with 1 In, edges with 3 In, and corners with 6 Ca and 3 In.", "The formation energy is relative to fcc Ca, fcc In, grey Sn and solid Br₂.", "No moments survive from a start with parallel spins.", "The band gap is direct, at the zone-boundary point k = (0, 0, 1.5). Here k is in the reciprocal axes of the conventional cell."], "on_the_method": {"known_error": "On compounds with a large volume per atom in our tests, it missed measured formation enthalpies by 0.06 eV per atom and volumes by 1.7% on average. Its competing phases and elements may have used any of our builds. Put on one zero, their energies agreed within 0.13 meV per atom in nine of ten, but about one magnetic run in fifty ended in another state."}}, "run_times": {"relaxation_and_ground_state": ["The learned potential PET-MAD, first guess at the structure, which DFT may not use (10 atoms): 14 s on 4 vCPUs (Intel Xeon).", "r²SCAN+rVV10 single point, 2 runs (10 atoms, 3×3×3 k-mesh): 9 s and 21 s (spin-polarised) on 4 vCPUs (Intel Xeon).", "r²SCAN+rVV10 relaxation (10 atoms, 3×3×3 k-mesh, 9 steps): 33 s on 4 vCPUs (Intel Xeon).", "r²SCAN+rVV10 relaxation (10 atoms, 5×5×5 k-mesh, 2 steps): 12 s on 16 vCPUs (Intel Xeon).", "r²SCAN+rVV10 single point with band energies (10 atoms, 3×3×3 k-mesh, bands at 47 k-points): 7 s on 16 vCPUs (Intel Xeon).", "r²SCAN+rVV10 single point with band energies (10 atoms, 3×3×3 k-mesh, bands at 3 k-points): 12 s on 4 vCPUs (Intel Xeon).", "r²SCAN+rVV10+SOC single point with band energies (10 atoms, 3×3×3 k-mesh, bands at 8 k-points): 15 s on 16 vCPUs (Intel Xeon).", "Together these used 15 vCPU-minutes."]}}